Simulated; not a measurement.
{"material": "5 layers of BN, stacked as Ab Ba Ac Ba Ab", "series": ["5 layers of BN: the stacking changes"], "method": "Plane-wave PAW DFT in VASP, with static nuclei and a dipole correction, for a free-standing stack. It's relaxed in r²SCAN+rVV10 at 550 eV and 15×15 k-points, and again in each of rev-vdW-DF2, optB86b-vdW and LDA, on that method's own lattice. The lattice is the lone layer's. HSE06-D3(BJ) gives single points on the r²SCAN+rVV10 structures, at 450 eV and 12×12 k-points. Levels are generalised Kohn–Sham ones, on the mesh and the lines of symmetry, or for HSE06 on its mesh and at the main method's edges and valleys. Spin–orbit coupling is left out unless it's named, and starts with spin were tried in r²SCAN+rVV10. Each layer's type of structure is assumed, and it may never have been made in that form. The stacking is chosen, and keeps its threefold symmetry. It needn't be the lowest. The FFT grids are set by hand, so that compared runs share them, and VASP warns wherever one is under its accurate size.", "definitions": "A stacking's letters are its planes' sites from the bottom, with capitals for the anions and a space between layers. Two layers are parallel if the sites run the same way from the first plane of each to its second. The binding energy is against the layers alone on the same lattice, per area of one interface, and a spacing is between the facing planes of atoms. The potential's step is the electrostatic potential in the vacuum above less that below, and so is positive where the dipole points up. An electron's vacuum level is that much higher below than above. The polarisation is the dipole per area, which is ε₀ times the step. The moved electrons are those that cross the middle of a gap as the layers are put together.", "known_errors": ["Against measurements, r²SCAN+rVV10's mean absolute error, as a share of their mean, is 16% for the steps of BN's and four dichalcogenides' parallel stacks of 2 to 6 layers (chiefly Wang et al., arXiv:2108.07659, and Cao et al., arXiv:2407.20303; 14 values, mostly too low; 18% in changes between like cases, with 13 of 16 the right way; mark met); 0.3% for hexagonal layers' lattice constants, against their bulk crystals' (11 values, mostly too high; 2.2% in changes between like cases, with 53 of 53 the right way; mark met); 1.6% for the distances between layers' middles, against their bulk crystals' (13 values, mostly too high; 3.4% in changes between like cases, with 67 of 67 the right way; mark met). The marks are our own, and were set beforehand.", "r²SCAN+rVV10's steps are 10% off measured ones in bilayers and 20% in thicker stacks, for BN and dichalcogenides. It puts MoS₂'s above those of WS₂, MoSe₂ and WSe₂, where the one study of all four puts it lowest.", "The LDA has no long-range dispersion. Its binding energies in an early sample of bilayers differ from r²SCAN+rVV10's by 34% (144 cases, mostly below, and 50% at worst).", "Band edges and gaps weren't checked against measurements. These methods' gaps, HSE06's included, are usually under a free layer's quasiparticle gap."], "layers": [{"layer": "BN", "structure": "a flat honeycomb", "r²SCAN+rVV10": {"own_lattice_constant_A": 2.498, "strain_percent": 0.0, "size_of_its_own_step_V": 0.0}}], "each_layer_against_the_one_below": ["antiparallel", "parallel", "parallel", "antiparallel"], "lattice_constant_A": {"r²SCAN+rVV10": 2.498, "rev-vdW-DF2": 2.509, "optB86b-vdW": 2.51, "LDA": 2.489}, "binding_energy_meV_per_A2": {"r²SCAN+rVV10": 21.45, "LDA": 10.17}, "spacings_from_the_bottom_A": {"r²SCAN+rVV10": [3.285, 3.261, 3.261, 3.285], "rev-vdW-DF2": [3.285, 3.258, 3.258, 3.285], "optB86b-vdW": [3.271, 3.246, 3.246, 3.271], "LDA": [3.247, 3.229, 3.229, 3.247]}, "potential's_step_mV": {"r²SCAN+rVV10": 0.0, "rev-vdW-DF2": 0.0, "optB86b-vdW": 0.0, "LDA": 0.0, "HSE06-D3(BJ)": 0.0}, "methods_agree_on_its_sign": "too small to tell", "polarisation_pC_per_m": {"r²SCAN+rVV10": 0.0, "rev-vdW-DF2": 0.0, "optB86b-vdW": 0.0, "LDA": 0.0, "HSE06-D3(BJ)": 0.0}, "rise_of_the_mean_potential_at_the_atoms_from_each_layer_to_the_next_mV": {"r²SCAN+rVV10": [27.0, 118.9, -118.9, -27.0], "rev-vdW-DF2": [30.8, 134.0, -134.0, -30.8], "rev-vdW-DF2 with spin–orbit coupling": [30.8, 134.0, -134.0, -30.8], "optB86b-vdW": [26.1, 137.6, -137.6, -26.1], "LDA": [19.6, 139.1, -139.1, -19.6], "HSE06": [23.3, 112.2, -112.2, -23.3]}, "electrons_moved_up_across_each_gap_1e12_per_cm2": {"r²SCAN+rVV10": [-0.15, -3.25, 3.25, 0.15]}, "gap_eV": {"r²SCAN+rVV10": 4.904, "rev-vdW-DF2": 4.278, "rev-vdW-DF2 with spin–orbit coupling": 4.278, "optB86b-vdW": 4.293, "LDA": 4.161, "HSE06": 5.642}, "valence_and_conduction_edges_against_the_vacuum_above_eV": {"r²SCAN+rVV10": [-6.093, -1.189], "rev-vdW-DF2": [-6.038, -1.76], "rev-vdW-DF2 with spin–orbit coupling": [-6.038, -1.76], "optB86b-vdW": [-6.007, -1.714], "LDA": [-6.131, -1.971], "HSE06": [-6.625, -0.983]}, "their_places": {"r²SCAN+rVV10": ["0.95 of the way from Γ to K, with 32%, 18%, 0%, 18% and 32% on the layers from the bottom", "M, with 6%, 21%, 48%, 21% and 6% on the layers from the bottom"], "rev-vdW-DF2 with spin–orbit coupling": ["0.95 of the way from Γ to K, with 32%, 18%, 0%, 18% and 32% on the layers from the bottom", "M, with 6%, 20%, 47%, 20% and 6% on the layers from the bottom"], "HSE06": ["0.95 of the way from Γ to K, with 31%, 19%, 0%, 19% and 31% on the layers from the bottom", "M, with 6%, 21%, 44%, 21% and 6% on the layers from the bottom"]}, "r²SCAN+rVV10_structure": {"cell_A": [[2.1632, -1.2489, 0.0], [2.1632, 1.2489, 0.0], [0.0, 0.0, 27.0]], "fractional_positions": {"N": "0.0000 0.0000 0.2575; 0.3333 0.3333 0.3792; 0.0000 0.0000 0.5000; 0.3333 0.3333 0.6208; 0.0000 0.0000 0.7425", "B": "0.3333 0.3333 0.2576; 0.0000 0.0000 0.3792; 0.6667 0.6667 0.5000; 0.0000 0.0000 0.6208; 0.3333 0.3333 0.7424"}}, "run_times": ["r²SCAN+rVV10 relaxation in VASP, 3 runs (2 atoms): 38 to 86 s each on 8 vCPUs (AMD EPYC).", "r²SCAN+rVV10 relaxation in VASP (10 atoms): 605 s on 16 vCPUs (AMD EPYC).", "r²SCAN+rVV10 single point and bands in VASP (10 atoms): 129 s on 32 vCPUs (AMD EPYC).", "rev-vdW-DF2 relaxation in VASP, 3 runs (2 to 10 atoms): 40 to 457 s each on 8 vCPUs (AMD EPYC).", "rev-vdW-DF2 single point and bands in VASP (10 atoms): 115 s on 16 vCPUs (AMD EPYC).", "rev-vdW-DF2 single point and bands with spin–orbit coupling in VASP (10 atoms): 373 s on 32 vCPUs (AMD EPYC).", "optB86b-vdW relaxation in VASP, 3 runs (2 to 10 atoms): 53 to 391 s each on 8 vCPUs (AMD EPYC).", "optB86b-vdW single point and bands in VASP (10 atoms): 106 s on 16 vCPUs (AMD EPYC).", "LDA relaxation in VASP, 3 runs (2 to 10 atoms): 17 to 216 s each on 8 vCPUs (AMD EPYC).", "LDA single point and bands in VASP (10 atoms): 62 s on 16 vCPUs (AMD EPYC).", "r²SCAN+rVV10 single points with spin in VASP (10 atoms): 1,156 s on 16 vCPUs (Intel Xeon).", "r²SCAN+rVV10 single points of the layers, together and alone, in VASP (10 atoms): 320 s on 16 vCPUs (AMD EPYC).", "HSE06-D3(BJ) single point in VASP (10 atoms): 681 s on 32 vCPUs (AMD EPYC)."]}